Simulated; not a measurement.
{"formula": "Ba2Pt2Zn", "space_group": "Fdd2", "property": "optical response and colour of a metal", "method": {"name": "r²SCAN", "program": "dft", "known_error": "In our tests on 21 metals, its reflectance near 633 nm missed the measured one by 4 percentage points in the median, but by 19 to 28 in copper, TiN and AuAl₂, and in an earlier test by 38 in VN."}, "notes": ["The spectrum is that of independent particles, without local fields or spin–orbit coupling. The free electrons' damping isn't calculated, but taken as 0.1 eV. The transitions between bands are smeared by 0.1 eV, and their lifetimes, which would smooth peaks and dips, are left out.", "A reflectance is a flat surface's at normal incidence, and the colour is that of its mirror reflection in daylight. They and ε are means over polarisations. The film is free-standing and has that mean ε, and the sunlight is AM1.5G. The sphere is far smaller than the wavelength, and a value for a range is a mean over photon energy. The dip is the lowest clear local minimum from 390 to 750 nm, and its place is only rough.", "The lowest plasmon is taken as the first energy at which ε₁ rises through zero with an ε₂ under 2, or under 5 if that zero is sharp. The strongest peak of energy loss can lie far higher. Over 8 eV ε₁ often grazes zero, so the plasmon can be many eV wide, and another zero could have counted. Its energy hasn't been tested against measurement."], "values": {"unscreened_plasma_energy_of_free_electrons_eV": 2.43, "least_unscreened_plasma_energy_over_polarisations_eV": 2.05, "polarisation_of_plasmon_and_onset": "along a", "lowest_plasmon_eV": 9.39, "interband_onset_eV": null, "reflectance_percent": {"450 nm": 39, "550 nm": 41, "633 nm": 47, "650 nm": 48}, "permittivity_at_633_nm": {"ε1": -1.5, "ε2": 11}, "dip_in_reflectance": {"wavelength_nm": 490, "reflectance_percent": 36}, "interband_ε2": {"0.5 eV": 57, "0.75 eV": 39, "1 eV": 31, "1.25 eV": 24, "1.5 eV": 16, "2 eV": 11, "3 eV": 9.7, "5 eV": 5.8}, "plasmonic_quality_−ε1/ε2_at_633_nm": 0.14, "colour_CIELAB": {"L*": 71, "a*": 4, "b*": 4, "C*": 6}, "sunlight_absorbed_by_an_opaque_piece_percent": 48, "daylight_through_a_10_nm_film_percent": 41, "width_of_hyperbolic_range_eV": 0.0, "absorption_of_a_small_sphere_in_water_um2_per_um3": {"400 to 700 nm": 21, "700 to 1350 nm": 7.3}, "mean_interband_ε2_from_800_to_2500_nm": 32}, "structure": {"cell": {"a": 10.298, "b": 16.367, "c": 6.171}, "sites": [["Ba", "16b", 0.0797, 0.2001, 0], ["Pt", "16b", 0.0893, 0.1276, 0.5034], ["Zn", "8a", 0, 0, 0.284]], "relaxed_in": "r²SCAN", "starting_structure": "a calculated one, made by putting other elements into a structure from the Materials Project or the Crystallography Open Database and relaxing it with the learned potential PET-OMat"}, "ground_state": {"method": "r²SCAN", "program": "dft", "energy_above_hull_meV_per_atom": 46, "magnetic_order": "none"}, "notes_on_the_results": {"notes": ["The free electrons' plasma energy is 2.43 eV (2.9 along a, 2.1 along b and 2.3 along c). The plasmon is given for light polarised along a, where the crystal conducts best. That polarisation's ε₁ first rises through zero at 6.94 eV, but with an ε₂ of 2.7 that is too damped to count as a plasmon. With such a loss a zero counts only if its width is under a fifth of its energy, and this one's width is 5.47 eV. The lowest zero that is sharp, or has little loss, is the plasmon at 9.39 eV.", "For light polarised along a, the ε₂ of the transitions between bands is already over 1 at 0.3 eV, the lowest energy that is looked at, so no onset is given. A clear window, in which it stays under 1 just above the plasmon, is looked for only where the plasmon lies under 5 eV.", "At 633 nm, by axis, ε is −2.0 + 11i along a, −3.3 + 13i along b and 0.71 + 9.5i along c. Depending on the polarisation, it reflects 48% along a, 52% along b and 40% along c, a contrast of 13 points by the unrounded values.", "The absorption of a small sphere of it in water has no strong, clear peak between 0.5 and 5 eV, but rises to 79 μm² per μm³ by 5 eV. The sphere's plasmon needs ε₁ near −3.5 and a small ε₂.", "From 1.84 eV to 4.38 eV, ε₁ is negative for one polarisation and positive for another, and that is the widest of several such stretches. But to count as hyperbolic it has to be larger in size than ε₂ in both, and no such range is 0.05 eV wide. Within that stretch it comes nearest at 3.93 eV, where ε is −0.11 + 7.1i along a, −1.9 + 8.3i along b and 2.5 + 11i along c."]}, "run_times": {"this_property": ["r²SCAN single point with independent-particle optics (10 atoms, 245 k-points, 182 bands, k·p interpolation between the k-points): 3.2 min on 4 vCPUs (AMD EPYC)."]}}